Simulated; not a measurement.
{"formula": "In2GaF5", "space_group": "P4/mmm", "property": "large polarons", "method": {"name": "r²SCAN, by Fröhlich's model and Feynman's solution of it, from the band masses, the Born charges and the vibrations at Γ", "program": "dft", "known_error": "In our tests on six simple semiconductors and halides, the electrons' coupling lay within 20% of the value that follows from measurements in five (listed by Devreese, arXiv:cond-mat/0004497) and was half of it in CuCl (whose measured phonon we took from memory), and holes, edges of d or f bands and compounds of Pb, Bi or Po weren't tested."}, "notes": ["The remaining notes are on the crystal's structure and ground state.", "The gap of a halide in r²SCAN is typically 25 to 35% too narrow, by our tests."], "caution": "Some of these results are doubtful; see the notes after them.", "structure": {"cell": {"a": 6.175, "c": 3.893}, "sites": [["In", "2e", 0, 0.5, 0.5], ["Ga", "1a", 0, 0, 0], ["F", "1b", 0, 0, 0.5], ["F", "4j", 0.2143, 0.2143, 0]], "relaxed_in": "r²SCAN", "starting_structure": "a calculated one, made by putting other elements into a structure from the Materials Project or the Crystallography Open Database and relaxing it with the learned potential PET-OMat"}, "values": {"electron_frohlich_coupling": null, "electron_polaron_binding_meV": null, "electron_polaron_mass_m_e": null, "hole_frohlich_coupling": null, "hole_polaron_binding_meV": null, "hole_polaron_mass_m_e": null, "mean_longitudinal_polar_phonon_meV": null}, "ground_state": {"method": "r²SCAN", "program": "dft", "energy_above_hull_meV_per_atom": 77, "magnetic_order": "none"}, "notes_on_the_results": {"notes": ["A vibration at Γ is imaginary, at 74i cm⁻¹, so the crystal would distort. That vibration's kinetic energy is 48% F, 40% In and 12% Ga. The model can't be solved with that vibration. ε∞, which doesn't depend on the vibrations, is 3.10.", "The remaining notes are on the crystal's structure and ground state.", "Another structure of this formula, one from Alexandria in space group C2/c, lies 55 meV per atom below the crystal."]}, "run_times": {"this_property": ["r²SCAN DFPT Γ-point phonons, permittivity and Born charges with their ground state (8 atoms, 72 k-points, further k-points of its own for the field's response): 85 s on 4 vCPUs (Intel Xeon).", "r²SCAN single point with band energies, 5 runs (8 atoms, 72 k-points): from 6 s (bands at 9 k-points) to 10 s (bands at 49 k-points) on 4 vCPUs (Intel Xeon), summing to 41 s.", "Together these used 8.4 vCPU-minutes."]}}